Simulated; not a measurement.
{"formula": "CsY(SeO3)2", "space_group": "Pa-3", "property": "phonon spectrum", "method": {"name": "harmonic phonons by finite displacements in r²SCAN", "program": "The DFT code for the forces and phonopy 4.13 for the interpolation, with our own scripts for the force constants and sums", "known_error": "In our tests of r²SCAN on insulators without moments, the highest optical frequency at Γ, without any longitudinal shift, was typically 1.3% from the measured one (91 crystals) and the entropy at 298 K 1.2% (62), with nine in ten within about 6 and 4%, but one soft polar mode was 30% too low."}, "notes": ["The force constants are from frozen waves at 4 distinct wavevectors, on a superlattice that is at least 17 Å across.", "The LO–TO splitting is from Born charges and ε∞ found by perturbation theory with r²SCAN.", "The sums over the modes are given whether or not the crystal survives to each temperature, and leave out anharmonicity and thermal expansion.", "An instability between the calculated wavevectors could be missed, as could a weak one to a uniform strain.", "The Debye temperature is that of a Debye spectrum with the same mean frequency, and can lie far from the usual one, which rests on the sound waves.", "The dispersion's lines are in the reciprocal axes of the conventional cell, and run from Γ up to the wave that doubles the primitive cell. A point with * is interpolated, which is least sure for the lowest branches, and can make a real mode imaginary. At ζ = 0 the longitudinal modes have their shift for that direction. Only the lowest and the highest modes are listed, and … stands for the rest.", "The remaining notes are on the crystal's structure and ground state.", "The gap in r²SCAN is typically 20 to 30% too narrow, by our tests."], "structure": {"cell": {"a": 8.857}, "sites": [["Cs", "4a", 0, 0, 0], ["Y", "4b", 0.5, 0.5, 0.5], ["Se", "8c", 0.2379, 0.2379, 0.2379], ["O", "24d", 0.0821, 0.1796, 0.6614]], "relaxed_in": "r²SCAN", "starting_structure": "a measured one from the Crystallography Open Database"}, "values": {"has_imaginary_modes": false, "highest_frequency_cm-1": 869, "optical_frequencies_at_gamma_cm-1": [47, 47, 47, 49, 49, 56, 56, 56, 60, 66, 72, 72, 72, 79, 79, 79, 82, 82, 93, 93, 93, 93, 103, 103, 103, 104, 104, 115, 115, 115, 116, 121, 121, 121, 123, 123, 123, 139, 139, 139, 159, 159, 159, 160, 160, 164, 164, 164, 171, 171, 192, 192, 192, 203, 203, 203, 210, 210, 210, 212, 212, 213, 213, 213, 217, 223, 242, 242, 242, 362, 362, 362, 372, 372, 374, 374, 374, 378, 378, 380, 380, 380, 389, 389, 389, 416, 426, 426, 426, 441, 443, 443, 443, 698, 698, 698, 709, 709, 712, 712, 720, 720, 720, 723, 723, 723, 806, 806, 806, 838, 838, 838, 845, 854, 869, 869, 869], "frequencies_at_zone_boundary_cm-1": {"X": [41, 41, 45, 45, 49, 49, 52, 52, 56, 56, 57, 57, 68, 68, 70, 70, 73, 73, 81, 81, 85, 85, 88, 88, 105, 105, 108, 108, 110, 110, 111, 111, 115, 115, 119, 119, 122, 122, 131, 131, 132, 132, 148, 148, 153, 153, 164, 164, 168, 168, 172, 172, 179, 179, 188, 188, 195, 195, 206, 206, 213, 213, 214, 214, 219, 219, 225, 225, 225, 225, 258, 258, 365, 365, 365, 365, 368, 368, 376, 376, 377, 377, 381, 381, 390, 390, 394, 394, 422, 422, 431, 431, 438, 438, 445, 445, 704, 704, 704, 704, 713, 713, 715, 715, 722, 722, 724, 724, 796, 796, 803, 803, 843, 843, 843, 843, 864, 864, 867, 867], "M": [47, 47, 47, 47, 48, 48, 48, 48, 57, 57, 57, 57, 67, 67, 67, 67, 78, 78, 78, 78, 87, 87, 87, 87, 104, 104, 104, 104, 110, 110, 110, 110, 118, 118, 118, 118, 129, 129, 129, 129, 139, 139, 139, 139, 156, 156, 156, 156, 174, 174, 174, 174, 186, 186, 186, 186, 202, 202, 202, 202, 212, 212, 212, 212, 222, 222, 222, 222, 233, 233, 233, 233, 367, 367, 367, 367, 371, 371, 371, 371, 378, 378, 378, 378, 392, 392, 392, 392, 427, 427, 427, 427, 445, 445, 445, 445, 704, 704, 704, 704, 714, 714, 714, 714, 723, 723, 723, 723, 799, 799, 799, 799, 843, 843, 843, 843, 866, 866, 866, 866], "R": [51, 51, 51, 51, 52, 52, 52, 52, 63, 63, 63, 63, 64, 64, 64, 64, 65, 65, 65, 65, 95, 95, 95, 95, 103, 103, 103, 103, 114, 114, 114, 114, 119, 119, 119, 119, 125, 125, 125, 125, 136, 136, 136, 136, 165, 165, 165, 165, 177, 177, 177, 177, 181, 181, 181, 181, 202, 202, 202, 202, 203, 203, 203, 203, 216, 216, 216, 216, 240, 240, 240, 240, 366, 366, 366, 366, 373, 373, 373, 373, 381, 381, 381, 381, 386, 386, 386, 386, 428, 428, 428, 428, 446, 446, 446, 446, 702, 702, 702, 702, 717, 717, 717, 717, 721, 721, 721, 721, 799, 799, 799, 799, 842, 842, 842, 842, 865, 865, 865, 865]}, "dispersion_cm-1": {"(ζ, 0, 0)": {"ζ = 0": [0, 0, 0, 47, 47, 47, 49, 49, 56, 56, 58, 60, 66, 72, 72, 72, 79, 79, 80, 83, 83, 93, 93, 93, "…", 838, 838, 845, 854, 854, 869, 869, 869], "ζ = 1/4*": [24, 25, 35, 47, 48, 49, 49, 50, 56, 56, 57, 62, 67, 69, 72, "…", 849, 859, 867, 868, 868], "ζ = 1/2": [41, 41, 45, 45, 49, 49, 52, 52, 56, 56, 57, 57, 68, 68, 70, 70, 73, 73, 81, 81, 85, 85, 88, 88, 105, 105, 108, 108, 110, 110, "…", 796, 796, 803, 803, 843, 843, 843, 843, 864, 864, 867, 867]}, "(ζ, ζ, 0)": {"ζ = 0": [0, 0, 0, 47, 47, 47, 49, 49, 56, 56, 58, 60, 66, 72, 72, 72, 79, 79, 80, 83, 83, 93, 93, 93, "…", 838, 838, 845, 854, 854, 869, 869, 869], "ζ = 1/4*": [28, 32, 47, 48, 48, 49, 50, 50, 55, 57, 57, 62, 66, 68, 72, "…", 845, 847, 861, 866, 868, 868], "ζ = 1/2": [47, 47, 47, 47, 48, 48, 48, 48, 57, 57, 57, 57, 67, 67, 67, 67, 78, 78, 78, 78, 87, 87, 87, 87, 104, 104, 104, 104, 110, 110, 110, 110, 118, 118, 118, 118, 129, 129, 129, 129, 139, 139, 139, 139, 156, 156, 156, 156, 174, 174, 174, 174, 186, 186, 186, 186, 202, 202, 202, 202, "…", 714, 714, 714, 714, 723, 723, 723, 723, 799, 799, 799, 799, 843, 843, 843, 843, 866, 866, 866, 866]}, "(ζ, ζ, ζ)": {"ζ = 0": [0, 0, 0, 47, 47, 47, 49, 49, 56, 56, 58, 60, 66, 72, 72, 72, 79, 79, 80, 83, 83, 93, 93, 93, "…", 838, 838, 845, 854, 854, 869, 869, 869], "ζ = 1/4*": [36, 36, 48, 48, 48, 50, 50, 51, 56, 56, 57, 62, 68, 68, 68, 72, 72, 75, 77, 77, 84, 89, 89, "…", 844, 846, 863, 866, 866, 868], "ζ = 1/2": [51, 51, 51, 51, 52, 52, 52, 52, 63, 63, 63, 63, 64, 64, 64, 64, 65, 65, 65, 65, 95, 95, 95, 95, 103, 103, 103, 103, 114, 114, 114, 114, 119, 119, 119, 119, 125, 125, 125, 125, 136, 136, 136, 136, 165, 165, 165, 165, 177, 177, 177, 177, 181, 181, 181, 181, 202, 202, 202, 202, "…", 717, 717, 717, 717, 721, 721, 721, 721, 799, 799, 799, 799, 842, 842, 842, 842, 865, 865, 865, 865]}}, "density_of_states": {"bin_width_cm-1": 50, "percent_of_modes": [5, 15, 17, 11, 11, 1, 0, 13, 7, 0, 0, 0, 0, 0, 10, 2, 5, 3]}, "mean_frequency_cm-1": 313, "mean_frequency_by_element_cm-1": {"Cs": 61, "Y": 184, "Se": 257, "O": 396}, "debye_temperature_of_the_mean_frequency_K": 601, "widest_gap_cm-1": 251, "branch_groups": [{"branches": 72, "range_cm-1": [0, 269], "kinetic_energy_percent": {"O": 45, "Se": 23, "Cs": 17, "Y": 16}}, {"branches": 16, "range_cm-1": [362, 395], "kinetic_energy_percent": {"O": 85, "Se": 12}}, {"branches": 8, "range_cm-1": [416, 447], "kinetic_energy_percent": {"O": 72, "Se": 26}}, {"branches": 12, "range_cm-1": [698, 725], "kinetic_energy_percent": {"O": 82, "Se": 18}}, {"branches": 4, "range_cm-1": [787, 806], "kinetic_energy_percent": {"O": 87, "Se": 13}}, {"branches": 8, "range_cm-1": [838, 869], "kinetic_energy_percent": {"O": 90}}], "zero_point_energy_meV_per_atom": 58.3, "vibrational_free_energy_meV_per_atom": {"50 K": 58, "100 K": 54, "200 K": 39, "298 K": 15, "600 K": -96, "1000 K": -298}, "vibrational_entropy_J_per_K_mol_atoms": {"50 K": 3.6, "100 K": 9.7, "200 K": 19.6, "298 K": 27.0, "600 K": 42.2, "1000 K": 54.4}, "isochoric_heat_capacity_J_per_K_mol_atoms": {"50 K": 6.2, "100 K": 11.6, "200 K": 17.0, "298 K": 19.8, "600 K": 23.2, "1000 K": 24.3}, "isochoric_specific_heat_at_298_K_J_per_g_K": 0.417, "mean_on_site_force_constant_N_per_m": {"Cs": 34, "Y": 218, "Se": 560, "O": 214}, "rms_displacement_along_one_axis_at_298_K_Å": {"Cs": 0.138, "Y": 0.087, "Se": 0.092, "O": 0.129}, "rms_displacement_along_one_axis_at_0_K_Å": {"Cs": 0.048, "Y": 0.038, "Se": 0.04, "O": 0.069}}, "ground_state": {"method": "r²SCAN", "program": "dft", "energy_above_hull_meV_per_atom": 0, "magnetic_order": "none"}, "notes_on_the_results": {"notes": ["The optical frequencies at Γ are without the shift of the longitudinal modes, which takes none above the highest.", "The zone's boundary is listed only where a wave doubles the cell. The softest mode there has 59% of its kinetic energy on Cs, 16% on Se, 13% on O and 12% on Y, and moves the atoms mostly across the wavevector. Cs moves furthest."]}, "run_times": {"this_property": ["r²SCAN single point (40 atoms, 16 k-points): 54 s on 4 vCPUs (AMD EPYC).", "r²SCAN single point, 47 runs: from 9 s (40 atoms, 16 k-points) to 32 s (80 atoms, 8 k-points) on 16 vCPUs (AMD EPYC), summing to 19 min.", "r²SCAN DFPT permittivity and Born charges with their ground state (40 atoms, 3×3×3 k-mesh, further k-points of its own for the field's response): 49 s on 4 vCPUs (AMD EPYC 9R45).", "phonopy, phonon spectrum and thermal properties from given force constants (40 atoms): 4 s on 4 vCPUs (AMD EPYC).", "phonopy, phonon density of states from given force constants (40 atoms): 2 s on 4 vCPUs (AMD EPYC).", "phonopy, phonon dispersion from given force constants (40 atoms): 2 s on 4 vCPUs (AMD EPYC).", "Together these used 5.1 vCPU-hours."]}}